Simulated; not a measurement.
{"formula": "La7IrPt4", "space_group": "Cm", "property": "plasma frequency and Fermi velocity", "method": {"name": "r²SCAN", "program": "The DFT code and BoltzTraP2 26.3.1", "known_error": "In our tests on 28 metals, its plasma frequencies missed the measured ones by 13% in the median and were mostly too high, most of all in the magnets Fe and FeSn, at 1.7 and 2.6 times the measured."}, "notes": ["BoltzTraP2 interpolated the bands from 3692 irreducible k-points. The sums over the Fermi surface are at 300 K, without spin–orbit coupling. The plasma frequency is Drude's, unscreened. All electrons are taken to have one mean free path λ, which isn't calculated. Correlations that make electrons heavier are left out."], "structure": {"cell": {"a": 13.926, "b": 4.143, "c": 12.717, "beta": 105.4}, "sites": [["La", "2a", 0, 0, 0], ["La", "2a", 0.0734, 0, 0.3098], ["La", "2a", 0.2313, 0, 0.8672], ["La", "2a", 0.385, 0, 0.4146], ["La", "2a", 0.4749, 0, 0.7262], ["La", "2a", 0.6884, 0, 0.5788], ["La", "2a", 0.7715, 0, 0.1443], ["Ir", "2a", 0.6193, 0, 0.9369], ["Pt", "2a", 0.0337, 0, 0.5436], ["Pt", "2a", 0.427, 0, 0.181], ["Pt", "2a", 0.7293, 0, 0.3622], ["Pt", "2a", 0.8479, 0, 0.7866]], "relaxed_in": "r²SCAN", "starting_structure": "a calculated one from the Alexandria database"}, "values": {"plasma_frequency_eV": 2.27, "rms_fermi_velocity_1e5_m_per_s": 2.92, "resistivity_times_mean_free_path_1e-16_ohm_m2": 29.8, "lowest_plasma_frequency_eV": 2.05, "highest_plasma_frequency_eV": 2.51, "resistivity_times_mean_free_path_along_best_axis_1e-16_ohm_m2": 25.0, "resistivity_times_mean_free_path_along_worst_axis_1e-16_ohm_m2": 35.7}, "ground_state": {"method": "r²SCAN", "program": "dft", "energy_above_hull_meV_per_atom": 11, "magnetic_order": "none"}, "notes_on_the_results": {"notes": ["The plasma frequency is 2.51 eV at 7° from the normal to the ab plane, 2.24 at 7° from a and 2.05 along b, with a root mean square of 2.27. On their own k-mesh, these sums have 0.68 states per eV and atom at the Fermi level.", "The resistivity times λ is 25.0 × 10⁻¹⁶ Ω m² at 11° from the normal to the ab plane, 30.6 at 11° from a and 35.7 along b, with a harmonic mean of 29.8."]}, "run_times": {"this_property": ["r²SCAN single point with band energies, 13 runs (12 atoms, 120 k-points): from 24 s (bands at 64 k-points) to 2.5 min (bands at 923 k-points) on 16 vCPUs (AMD EPYC), summing to 20 min.", "BoltzTraP2, band interpolation and Boltzmann transport, 4 runs (12 atoms, 8 bands): from 4 s (64 irreducible k-points) to 10 s (1,334 irreducible k-points) on 4 vCPUs (AMD EPYC), summing to 22 s.", "BoltzTraP2, band interpolation and Boltzmann transport (12 atoms, 8 bands, 3,692 irreducible k-points): 42 s on 32 vCPUs (AMD EPYC).", "Together these used 5.6 vCPU-hours."]}}